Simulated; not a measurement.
{"formula": "K2UW3O12", "space_group": "R-3m", "property": "magnetic ordering temperature, exchange couplings and magnons", "method": {"name": "r²SCAN linear response, with a classical Monte Carlo", "program": "The DFT code and UppASD 6.0.2", "known_error": "Our tests had too few crystals with such spins to give its error, but a weak ferromagnet's temperature can be over ten times too high."}, "notes": ["These values belong to the calculated collinear order, which may well not be the real one, and another order would have others.", "The spins are turned slightly, with all the electrons free to relax, and the energy is mapped on E = −Σ J e·e over pairs of unit vectors, so a positive J favours parallel spins.", "The response is on a k-mesh of 343 points, with 192 empty bands and a smearing of 0.1 eV.", "The response leaves out the U with which the crystal was relaxed.", "The Curie–Weiss temperature is much rougher than an ordering temperature, and can have the wrong sign where couplings compete.", "The remaining notes are on the crystal's structure and ground state.", "The ground state's moments on uranium are the spins alone, without the orbital moments that spin–orbit coupling brings. The real moments on uranium, and their order, may be quite different, or they may vanish.", "r²SCAN+U can choose the wrong magnetic order, or give one to a crystal that really has none."], "caution": "Some of these results are doubtful; see the notes after them.", "structure": {"cell": {"a": 7.353, "c": 18.739}, "sites": [["K", "6c", 0, 0, 0.3388], ["U", "3a", 0, 0, 0], ["W", "9d", 0.5, 0, 0.5], ["O", "18h", 0.1212, 0.8788, 0.1797], ["O", "18h", 0.1401, 0.8599, 0.9344]], "relaxed_in": "r²SCAN+U (U = 1 eV on uranium and 3 eV on W)", "starting_structure": "a calculated one from the Alexandria database"}, "values": {"curie_temperature_K": null}, "ground_state": {"method": "r²SCAN+U", "program": "dft", "energy_above_hull_meV_per_atom": 58, "magnetic_order": "ferromagnetic"}, "notes_on_the_results": {"notes": ["Because of the f moments of U, none of the figures below is given as a value.", "An oxide or a halide without a gap is often a false metal, whose couplings can be far from the real crystal's.", "In this calculation it is a metal. Its spins are U 1.92 μB, with what they induce around them. The moment on W (0.11 μB) counts as induced, and not as a spin. Spin–orbit coupling is left out, and the functional describes the f moments of U badly, so what follows may be far from the truth.", "The chief couplings in meV, each with the first atom's number of such neighbours: U–U +2.72 (6 at 7.35 Å), +5.66 (6 at 7.55 Å), +0.10 (6 at 10.54 Å). They are chosen by strength, number and nearness, and the strongest left out is U–U −0.74 (6 at 13.19 Å).", "All of one atom's couplings add up to: U +49.5 meV. The model fades them out between 7 and 14 Å, and each sum is of the faded ones, though the chief couplings are given whole.", "In the model this order is stable against every small turn, so no spiral, canting or other order lies lower.", "In a classical Monte Carlo (UppASD) it orders at 150 K, against 192 K in mean field. The Curie–Weiss temperature is +192 K.", "Magnons, by UppASD's linear spin-wave theory without anisotropy: their band is 72 meV wide, and the stiffness D of ħω = Dq² is 458 meV Å², the geometric mean of three principal values that run from 380 to 670. That is an exchange stiffness A of 1.2 pJ/m. The higher magnons would be broadened by the electrons' spin flips.", "The remaining notes are on the crystal's structure and ground state.", "The ground state's Fermi level lies about 0.6 eV above a gap of about 0.8 eV, with 1 electron between them for every 18 atoms.", "The crystal comes out as a metal with its U, which suits insulators: a U favours moments, and an order of charges or orbitals that would open a gap can be missed."]}, "run_times": {"this_property": ["r²SCAN single point (18 atoms, 4×4×4 k-mesh, spin-polarised, light settings): 56 s on 4 vCPUs (Intel Xeon).", "r²SCAN single point with exchange couplings (18 atoms, 7×7×7 k-mesh, spin-polarised): 16 min on 16 vCPUs (Intel Xeon).", "UppASD, classical Heisenberg Monte Carlo temperature scan with the model's ground state and spin waves (1 spin and 21 couplings per cell, supercells of some thousands of spins): 19 s on 16 vCPUs (Intel Xeon).", "Together these used 4.3 vCPU-hours."]}}